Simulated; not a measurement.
{"step": "Rh(cyclo[CH2CHCHCHCHCH])(MeCp)* → Rh(MeCp)* + cyclo[CH2CHCHCHCHCH]*", "abbreviations": {"MeCp": "methylcyclopentadienyl, C6H7"}, "face": "Rh(211)", "about": "Part of a network of reactions for the thermal atomic layer deposition of Rh on itself. The slab was cut from the crystal at rev-vdW-DF2's lattice (a = 3.811 Å), and is 8.4 Å thick, with its lowest 50% of atoms held. It has (111) terraces three atoms wide, between (100) steps. In rev-vdW-DF2's tests of this slab with Cl, CO and an adatom, a finer k-mesh than the energies' moved an energy of adsorption by up to 0.02 eV (1.3%), a wider cell (where the site was the same) by 0.006 eV (0.4%), and more held layers by 0.03 eV (1.7%), where the percentages are of those energies' mean size. The clean slab has no moment in rev-vdW-DF2, but r²SCAN+rVV10 has a magnetic state that is 2 meV an atom lower, which isn't used.", "method": "Plane-wave PAW DFT in our DFT code. rev-vdW-DF2 made the structures and vibrations, from starts that learned potentials proposed, and r²SCAN+rVV10, optB88-vdW and RPBE are single points on those structures. optB88-vdW is close kin to rev-vdW-DF2, so their agreement shows little, and RPBE has no dispersion, so it binds large fragments too weakly. A star marks what is adsorbed. Each fragment is alone in its cell on a clean face, where a film that grows is crowded and rough. Energies are electronic, with no zero-point energy unless they say so. The slab is Rh120, with its lowest 60 atoms held, in a cell of 1.78 nm² by 25 Å, with a dipole correction. Its k-mesh is 2×2 shifted for structures and 2×2 shifted for energies, which are extrapolated from a Gaussian smearing of 0.2 eV. Each energy had a search for lower electronic states. rev-vdW-DF2's also tested for a magnet, and the other methods have spin only where it found one. Wavenumbers are with the slab held still, so by the reduced mass the stretch of a bond to one of its atoms is too low, by up to about half where that atom is much the lighter. Reactants and products are each at their lowest found, and apart, from runs that aren't among those timed here. Atoms count as bonded within 1.22 times the sum of their covalent radii plus 0.1 Å, and hollows of different stacking aren't told apart.", "search": "The learned potential PET-MAD began 32 scans, and refined the lowest, which it also tried at 24 other places. Another learned potential climbed from 32 copies of the lowest tops. DFT tried 1 of the lowest paths, and a lower one may exist. Moves between sites and conformers are taken to be faster than the step. One calculator jumped between all these structures, which is the likely cause of any warning on its trajectory's energy.", "known_errors": ["Against 15 barriers of small molecules on Ru, Rh, Ir and NiAl, derived from measurements (three are those of functionals that match molecular beams, one of them RPBE), the mean absolute error was 0.41 eV (46% of the mean size) in rev-vdW-DF2, 0.50 (55%) in r²SCAN+rVV10, 0.35 (39%) in optB88-vdW and 0.16 (18%) in RPBE. On average rev-vdW-DF2 put the 7 from the gas 0.56 eV (77%) too low, the 5 splittings on the surface 0.29 eV (31%) too low and the 3 recombinations 0.28 eV (22%) too high. In rev-vdW-DF2, 29 differences between them of over 0.2 eV (0.87 on average) were 58% off, and 86% had the right sign. So rev-vdW-DF2 missed our pass mark (0.2 eV and 25%, with differences under 50% off and 85% right in sign). RPBE met it. Trends between faces are barely tested. No measured case had a halogen, a precursor or a large ligand, or was on Mo or a silicide.", "In all 26 whole reactions that were checked against tabulated enthalpies (of metal halides, carbonyls and RuO₄), all four methods put the way from the gaseous precursor to the film too far uphill, by a mean 1.6 to 1.9 eV a molecule (47% to 57% of the mean size). Their spread doesn't show this error, and how it's shared among the steps is unknown.", "A random 162 steps were searched again on PET-MAD alone, about three times as hard and from another seed. In rev-vdW-DF2 its top was over 0.1 eV lower (about 14% of a typical barrier) in 24, and that much higher in 11. Only 10 of the lower ones were converged saddles that lead to the products, and those were at most 0.5 eV lower.", "As a test of the program alone, VASP made r²SCAN+rVV10 single points on the same structures for 1099 steps of smaller fragments without spin. Its barriers differed from our DFT code's by a mean 0.004 eV (0.6% of their mean size), and by at most 0.03."], "outcome": "The top is a saddle that was converged on DFT's forces, with a negative curvature along its mode. DFT relaxations from its two sides gave the structures before and after it. Those could stop at 0.05 eV/Å, so either may be a shelf and no true minimum. The Rh–C distance is already 2.57 Å in the minimum before this saddle, as such a bond is stretched in the reactant too.", "top_above_the_reactants_eV": {"rev-vdW-DF2": 0.38, "r²SCAN+rVV10": 0.44, "optB88-vdW": 0.33, "RPBE": 0.31, "range": "0.13 eV, 36% of their mean size (0.11 eV without RPBE)"}, "reaction_energy_eV": {"rev-vdW-DF2": -0.36, "r²SCAN+rVV10": -0.35, "optB88-vdW": -0.38, "RPBE": -0.58, "range": "0.23 eV, 55% of their mean size (0.03 eV without RPBE)", "signs": "agree"}, "rates": {"about": "By transition-state theory, at kT/h over the highest in free energy of the top and the two sides, with no tunnelling, diffusion or count of equivalent paths. Where two fragments meet, a constant is per site, and is to be multiplied by both coverages. The adsorbate's atoms vibrate harmonically on a rigid slab, with imaginary modes and those under 50 cm⁻¹ raised to that, which understates the entropy of what is loosely bound.", "°C": [200, 300, 400], "forward": {"rev-vdW-DF2_zero_point_change_to_the_top_eV": -0.01, "rev-vdW-DF2_prefactor_over_the_top_at_300_°C_per_s": "1.1e+13", "log10_rate_constant_per_s": {"rev-vdW-DF2": [9.0, 9.8, 10.3], "r²SCAN+rVV10": [8.4, 9.2, 9.8], "optB88-vdW": [9.6, 10.2, 10.7], "RPBE": [9.8, 10.4, 10.9], "range": [1.4, 1.2, 1.1], "range_without_RPBE": [1.2, 1.0, 0.9]}}, "backward": {"rev-vdW-DF2_zero_point_change_to_the_top_eV": -0.02, "rev-vdW-DF2_prefactor_over_the_top_at_300_°C_per_s": "4.6e+12", "log10_rate_constant_per_s": {"rev-vdW-DF2": [4.8, 6.2, 7.2], "r²SCAN+rVV10": [4.3, 5.8, 6.8], "optB88-vdW": [5.2, 6.6, 7.5], "RPBE": [3.4, 5.0, 6.2], "range": [1.8, 1.6, 1.3], "range_without_RPBE": [0.9, 0.8, 0.7]}}}, "in_rev-vdW-DF2": {"apart": {"Rh(cyclo[CH2CHCHCHCHCH])(MeCp)*": "Rh to 5 Rh; C to 1 Rh (×9)", "Rh(MeCp)*": "Rh to 5 Rh; C to 1 Rh (×4)", "cyclo[CH2CHCHCHCHCH]*": "C to 1 Rh (×5)"}, "along_the_path": {"before": {"eV_against_the_top_on_the_structures_mesh": -0.34, "parting_Rh1–C24_Å": 2.57, "bonded": "Rh to 5 Rh; C to 1 Rh (×9)"}, "top": {"eV_against_the_top_on_the_structures_mesh": 0.0, "parting_Rh1–C24_Å": 3.12, "bonded": "Rh to 5 Rh; C to 1 Rh (×7)"}, "after": {"eV_against_the_top_on_the_structures_mesh": -0.37, "parting_Rh1–C24_Å": 3.99, "bonded": "Rh to 5 Rh; C to 1 Rh (×8)"}}, "at_the_top": {"bonds_to_the_slab_Å": {"Rh1–Rh(s)": [2.58, 2.62, 2.63, 2.63, 2.64], "C6–Rh(s)": [2.22], "C7–Rh(s)": [2.14], "C13–Rh(s)": [2.2], "C15–Rh(s)": [2.19], "C17–Rh(s)": [2.2], "C19–Rh(s)": [2.14], "C26–Rh(s)": [2.11]}, "own_bonds_Å": {"C2–C6": 1.5, "C6–C7": 1.48, "Rh1–C9": 2.25, "C7–C9": 1.46, "Rh1–C11": 2.15, "C9–C11": 1.44, "C6–C13": 1.44, "C11–C13": 1.47, "C15–C17": 1.45, "C17–C19": 1.43, "C19–C21": 1.5, "C21–C24": 1.51, "C15–C26": 1.43, "C24–C26": 1.43}, "bader_charge_e": -0.18, "bader_charges_e": {"Rh1": 0.12, "C2": 0.02, "C6": -0.06, "C7": -0.1, "C9": -0.1, "C11": -0.09, "C13": -0.09, "C15": -0.08, "C17": -0.08, "C19": -0.08, "C21": 0.05, "C24": -0.09, "C26": -0.09}, "work_function_eV": {"clean": 5.14, "with_it": 4.21}, "d_band_centre_of_the_bonded_atoms_when_clean_eV": -1.72, "largest_move_of_a_slab_atom_Å": 0.2, "wavenumbers_cm-1": "91i 68 90 93 98 110 116 143 164 182 187 227 271 305 312 326 336 368 375 458 527 542 559 579 581 633 728 743 756 757 767 792 802 827 847 851 864 875 900 918 935 948 973 980 982 1004 1022 1062 1102 1115 1130 1149 1196 1260 1265 1293 1307 1332 1351 1356 1370 1386 1396 1397 1408 1423 1436 2792 2877 2896 2926 2990 3033 3035 3039 3046 3067 3078 3085 3105 3112", "structure_Å": "Rh1 0.00 0.00 0.78; C2 -4.57 -0.03 2.34; H3 -5.11 -0.77 1.71; H4 -4.76 -0.29 3.40; H5 -5.00 0.96 2.14; C6 -3.10 -0.06 2.07; C7 -2.33 -1.33 2.12; H8 -2.82 -2.26 2.45; C9 -0.98 -0.99 2.55; H10 -0.28 -1.72 2.95; C11 -0.88 0.44 2.69; H12 -0.14 0.96 3.30; C13 -2.19 1.01 2.37; H14 -2.50 2.00 2.71; C15 5.02 1.77 2.03; H16 5.84 2.46 2.24; C17 5.30 0.34 2.00; H18 6.34 0.03 2.12; C19 4.26 -0.62 2.15; H20 4.52 -1.61 2.54; C21 2.87 -0.14 2.46; H22 2.11 -0.86 2.10; H23 2.74 -0.10 3.57; C24 2.61 1.26 1.94; H25 1.60 1.65 2.05; C26 3.66 2.22 2.13; H27 3.43 3.24 2.44; Rh(s) 0.39 -1.37 -1.41; Rh(s) -0.17 1.33 -1.42; Rh(s) 2.21 0.42 -0.57; Rh(s) -2.40 0.89 0.19; Rh(s) -1.80 -1.80 0.10; Rh(s) 4.15 2.19 0.07; Rh(s) 4.70 -0.50 0.06"}}, "notes": ["Whatever has over nine atoms other than H is in a wider cell than the rest. Each energy is taken against its own cell's clean slab."], "doubts": ["Some of these results are doubtful; see the notes after them."], "notes_on_the_results": {"doubts": ["Rh(cyclo[CH2CHCHCHCHCH])(MeCp)* is 0.49 eV higher in rev-vdW-DF2 in the lowest pose found with no bond past the usual limit.", "Rh(cyclo[CH2CHCHCHCHCH])(MeCp)* has a ring that lies on the slab, and holds its Rh by only one carbon, so it's well on the way to splitting.", "Rh(MeCp)* has a ring that lies on the slab, and holds its Rh by only one carbon, so it's well on the way to splitting."]}, "run_times": ["a search for a fragment's poses with the learned potential PET-MAD (147 atoms): 1,843 s on 16 vCPUs (AMD EPYC).", "a search for a step's saddles with the learned potential PET-MAD (147 atoms): 1,763 s on 16 vCPUs (AMD EPYC).", "rev-vdW-DF2 search for a saddle and its ends in our DFT code, with the learned potential PET-MAD choosing the steps, 2 runs (147 atoms): 594 to 1,660 s each on 16 vCPUs (AMD EPYC).", "rev-vdW-DF2 relaxation of a slab in our DFT code (120 atoms): 124 s on 16 vCPUs (AMD EPYC).", "rev-vdW-DF2 single point on a slab in our DFT code, with a search for lower electronic states, 3 runs (120 to 147 atoms): 351 to 1,139 s each on 16 vCPUs (Intel Xeon).", "r²SCAN+rVV10 single point on a slab in our DFT code, with a search for lower electronic states, 2 runs (120 to 147 atoms): 295 to 1,090 s each on 16 vCPUs (AMD EPYC, Intel Xeon).", "optB88-vdW single point on a slab in our DFT code, with a search for lower electronic states, 2 runs (120 to 147 atoms): 85 to 154 s each on 16 vCPUs (AMD EPYC, Intel Xeon).", "RPBE single point on a slab in our DFT code, with a search for lower electronic states, 2 runs (120 to 147 atoms): 174 to 201 s each on 16 vCPUs (Intel Xeon).", "searches for saddles and their ends with a learned potential, and not DFT (147 atoms): 48 s on one shared H100.", "rev-vdW-DF2 force constants of an adsorbate by finite differences in our DFT code, 5 runs (147 atoms): 2,346 to 5,517 s each on 16 vCPUs (AMD EPYC, Intel Xeon)."]}